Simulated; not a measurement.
{"material": "amorphous C₇₈Si₁₂N₁₀ at 2.851 g/cm³", "nominal_atomic_percent": {"C": 78.0, "N": 10.0, "Si": 12.0}, "how_its_cells_were_made": "Learned potentials (NEPs) cooled 6 melts of about 100 atoms (starting temperature 4600 to 5200 K) at 11 to 180 K/ps, at the stated density. Of several coolings of each, the amorphous one of lowest energy was annealed by the learned potential PET-MAD. The amorphous ones were 6 from NEP89. VASP, in r²SCAN+rVV10 without spin, then relaxed each glass's atoms at 0 K. Springs hindered gas molecules from forming while it was hot. The density is an input. So fast a quench leaves far more dangling bonds than a real film has, and the composition may really crystallise or unmix.", "caution": "Some of these results are doubtful; see the notes after them.", "cells": 6, "density": {"method": "It's an input.", "g_per_cm3": 2.85}, "pressure": {"method": "The static pressure at that density, in r²SCAN+rVV10 by our DFT code.", "known_error": "It was within 1.5 GPa of VASP's in 19 films. It depends on the quench, and isn't a prediction of a deposited film's stress.", "gpa": 7.3}, "thermal_conductivity": {"method": "Calculated by the harmonic theory of Allen and Feldman, in r²SCAN+rVV10 without spin, by our plane-wave PAW DFT code. That relaxed each cell's atoms again at its volume, to 0.003 eV/Å, and found its force constants by perturbation theory, at 500 eV and the k-point (¼, ¼, ¼). They were interpolated to 4×4×4 wavevectors. The long-ranged forces of the Born charges are left out in every cell, and the levels there are smeared by 0.05 eV. A mode's diffusivity sums its couplings to the others by the heat flux, and we gave that sum's delta function a Gaussian's standard deviation of 2.5 to 2.6 meV, which is four spacings of the lower half of the modes. The modes have Bose–Einstein statistics, and the structure is frozen at every temperature. Anharmonicity, the long free paths of sound waves, any electrons' heat and a film's interfaces are left out.", "known_error": "It failed its check, and can read far too low. For 17 films of silicon nitride, silicon and carbon at room temperature, it gave a median 0.7 of the measured value, and 0.4 to 1.0 for eight in ten. It told them apart no better than one constant does. Hydrogenated silicon came out at a third of the measured value, and a bulk diamond-like carbon at under a tenth. Three carbon films read 0.8 to 1.5 at room temperature, and 0.4 to 0.9 at 100 K.", "numerical_tests": "In tests on ten networks' cells, more k-points moved the value at 300 K by 1% or less, and the Born charges' forces by up to 3%. Twice the atoms raised silicon's by 11%. VASP's force constants, with our own sum, agreed within about 1% in one cell.", "cautions": ["Some of these results are doubtful; see the notes after them."], "at_300_k_w_per_m_k": 1.65, "its_standard_error_over_the_cells": 0.04, "by_cell_at_300_k_w_per_m_k": {"1": 1.61, "2": 1.7, "3": 1.69, "4": 1.63, "5": 1.76, "6": 1.48}, "thermal_diffusivity_at_300_k_mm2_per_s": 0.812, "by_temperature_w_per_m_k": {"100 K": 0.439, "150 K": 0.794, "200 K": 1.13, "250 K": 1.41, "300 K": 1.65, "400 K": 1.99, "500 K": 2.21, "600 K": 2.35}, "notes_on_the_results": {"cautions": ["In every cell, halving or doubling the Gaussian changes the value at 100 K by 18 to 25%.", "Cell 4: Its response to a field was very uneven, or off by over 10% by the program's estimate, so it was run again without the field."]}}, "minimum_thermal_conductivity": {"method": "Cahill and Pohl's formula, for comparison, with the speeds of sound from Voigt's averages of VASP's r²SCAN+rVV10 elastic constants. For those a learned potential proposed how the ions follow a strain.", "known_error": "For 17 films, the value at 300 K was a median 0.75 of the measured one, and 0.55 to 1.5 for eight in ten. It told them apart no better than one constant does.", "longitudinal_and_transverse_speeds_km_per_s": [12.5, 7.25], "at_300_k_w_per_m_k": 1.8, "at_high_temperature_w_per_m_k": 3.7}, "thermodynamics": {"method": "Our harmonic sums over the same r²SCAN+rVV10 modes of our DFT code, at constant volume.", "known_error": "They weren't checked against measurements. They leave out anharmonicity, expansion, the glass transition and the configurational entropy.", "heat_capacity_j_per_g_k": {"100 K": 0.118, "150 K": 0.258, "200 K": 0.414, "250 K": 0.567, "300 K": 0.711, "400 K": 0.954, "500 K": 1.14, "600 K": 1.27}, "vibrational_entropy_at_300_k_j_per_k_and_mole_of_atoms": 6.24, "zero_point_energy_mev_per_atom": 151.0}, "vibrations": {"method": "Our sums over the same harmonic r²SCAN+rVV10 modes and Allen–Feldman diffusivities of our DFT code, with the cells pooled. A participation ratio is 1 where all atoms share a mode's energy equally.", "known_error": "They weren't checked against measurements. In four cells of various glasses, VASP's wavenumbers agreed within about 5 cm⁻¹ (root mean square). So small a cell describes the lowest band poorly, and overstates a localised mode's participation ratio.", "columns": ["per cent of the modes", "their mean diffusivity in mm²/s", "per cent of the conductivity at 300 K", "their mean participation ratio at Γ"], "by_wavenumber_per_cm": {"0 to 100": [0.3, 4.622, 4.7, null], "100 to 200": [2.9, 1.526, 12.8, 0.29], "200 to 300": [6.1, 1.073, 17.6, 0.36], "300 to 400": [8.0, 0.909, 17.6, 0.39], "400 to 500": [8.5, 0.8, 14.4, 0.43], "500 to 600": [8.6, 0.726, 11.1, 0.47], "600 to 700": [9.4, 0.663, 9.0, 0.48], "700 to 800": [9.1, 0.547, 5.7, 0.43], "800 to 900": [7.9, 0.469, 3.3, 0.36], "900 to 1000": [6.9, 0.41, 2.0, 0.28], "1000 to 1100": [6.6, 0.298, 1.0, 0.25], "1100 to 1200": [6.4, 0.223, 0.5, 0.25], "1200 to 1300": [5.0, 0.133, 0.2, 0.2], "1300 to 1400": [4.7, 0.092, 0.1, 0.15], "1400 to 1500": [4.3, 0.07, 0.0, 0.13], "1500 to 1600": [3.0, 0.035, 0.0, 0.08], "1600 to 1700": [1.8, 0.022, 0.0, 0.05], "1700 to 1800": [0.4, 0.004, 0.0, 0.03], "1800 to 1900": [0.1, 0.0, 0.0, 0.03], "2000 to 2100": [0.1, 0.0, 0.0, 0.02]}}, "notes_on_the_results": {"caution": ["Some or all of this glass's cells have partly unmixed, into domains about as wide as a cell. So the values can depend on the cell's size, and needn't be a uniform glass's."]}, "run_times": ["r²SCAN+rVV10 relaxation, perturbation theory and Allen–Feldman sums in our DFT code, 6 runs (100 atoms): 335 to 364 s each on 16 vCPUs (AMD EPYC).", "r²SCAN+rVV10 relaxation, perturbation theory with a field and Allen–Feldman sums in our DFT code (100 atoms): 445 s on 16 vCPUs (AMD EPYC)."]}